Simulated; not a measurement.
{"film": "amorphous In–Ga–Zn oxide (In:Ga:Zn = 2:1:3)", "defect": "one added O", "series": "Added O atoms in amorphous In–Ga–Zn oxide (In:Ga:Zn = 2:1:3), from site to site", "method": "Plane-wave PAW DFT in our DFT code, at the one k-point (¼, ¼, ¼) and at the film's own fixed lattice. r²SCAN found the structures, with the middle of a smooth cutoff at 330 eV in the searches and then at 540 eV. HSE06, DD-PBE0 and HISS are single points at those structures, at 510 eV. DD-PBE0 has 1/ε∞ = 0.26 of exact exchange, by the film's calculated ε∞, and HISS is a double range-separated hybrid. An even number of electrons was relaxed without spin, and then tested for a lower magnetic state in r²SCAN, but in the hybrids only at a peroxide's saddles with a narrow gap. \"HSE06, relaxed\" is no single point, but has each structure converged again in HSE06. At each charge DFT relaxed starting structures about the site. Where a first round of those gave a form of the wanted sort, with an even number of electrons, a learned potential proposed more. The lowest form of that sort was taken, which needn't be the lowest in the cell. Where hops were searched, it then settled, step by step, into any lower minimum that it reaches with its charge kept, either over less than 0.2 eV or, if that minimum is no hop away, by a way no higher than its lowest hop. The film wasn't annealed about it. At −2 the added O is an oxide ion like the rest, and is taken to be the one that is left over when all O are matched to the perfect film's sites by the least movement. At 0 two O are bonded, as a peroxide. The first starts lay within about 3.5 Å of the chosen O, and were followed wherever they relaxed to. The charge −1, which has one hole within 4.2 Å of the added O, was searched from their forms. A single hole counts as trapped if two atoms have at least 0.45 of its spin in r²SCAN, by Hirshfeld's moments. r²SCAN tends to spread a hole, and to distort the film too little about it. It may find none where a hybrid would, and the hybrids' single points may bind one too weakly. That, or a missed form, would make the correlation energy U too low. So a hole was also relaxed in HSE06 directly, with the metals pushed back from one O near the defect, and the spin set there. It began from r²SCAN's lowest minimum, or from the form with no hole, and r²SCAN's starts may include its result. In \"HSE06, relaxed\", levels and comparisons between sites take the lower of the two forms, unless that hole went over 4.2 Å away. Where it's over 0.1 eV the lower, those comparisons leave out the other methods' values that involve this charge, as a film's means always do. They leave out those values in every method where HSE06's hole didn't stay at the defect, and r²SCAN's lies over 0.2 eV above one that spread or went elsewhere. A formation energy has the Fermi level at the same method's conduction edge, counts O from ½O₂ at rest, and has Kumagai and Oba's correction for a charge's images. A level (q/q′) is the Fermi level at which those charges' lowest forms tie. Unless they say otherwise, levels are counted from the same method's conduction edge in the perfect cell, with its atoms at rest, so a positive one is in the band. The valence edge is that cell's highest filled level, and a level under it means that the holes would rather be in the band. Two charges' forms may lie at different places, and what is calculated from both then includes the energy of that move. The edges are from a 2×2×2 mesh through Γ. Electrons that spread over more than a quarter of the atoms are the band's, and give no value. Atoms' charges and spins, lengths and harmonic wavenumbers are r²SCAN's, the last with all but the defect's own atoms held. A free energy adds the ideal gases, those atoms' modes and an O₂'s spin states, less the chosen O's three modes for each O of the film that those atoms include or replace, and no other change in the film's vibrations or edges. To see whether the glass itself had relaxed, each of r²SCAN's forms was undone and relaxed, which can miss a gain. A form one hop away wasn't, and may include one. It's the end of a hop that was recorded, and others may end lower. In, Ga and Zn count as bonded to O, F or N within 2.65, 2.35 and 2.5 Å, and to Cl within 0.35 more. Two anions are bonded within 2.1 Å, or 2.3 with Cl. A metal's count of O leaves out an added O₂. Its bond to O is broken or made if it passes that length by 0.15 Å on both sides. Coordinates are in Å from the middle of the defect's anions, or from the O that has most of a lone hole, as are a form's distances to the chosen site and to other forms. The film's change leaves out any atom that is added or taken out, with its bonds.", "film's_making": "The film is modelled by 7 cubic, periodic and stoichiometric cells of 162 atoms, with no surface and no hydrogen of their own. A learned potential cooled each from a melt, at 10 K/ps from 1,900 to 700 K, at no pressure. 3 more of this film's cells were dropped for beginning to crystallise. r²SCAN relaxed the cells to zero pressure, though a cube keeps a shear stress of about 1 GPa, and aged them: it put a vacancy (neutral, and +2) or a proton at each O, or a hydride beside each metal atom, relaxed, undid that and relaxed again, and kept any form that was over 0.04 eV lower with no O–O or metal–metal bond. A wider search can still find lower ones. A sputtered or ALD film isn't made so, and its structure may differ.", "known_errors": "At 30 sites of ten such defects in three compositions, r²SCAN's search was repeated with up to twice the starts and other random shakes. Of their 55 forms, 51 kept their energy within 0.05 eV. The other four differed by 0.3 to 0.5 eV (20 to 35% of r²SCAN's mean gap), two each way, so a search can miss a lower form. In cells four times as large, relaxed again in r²SCAN at the lower cutoff and with no new search, 55 formation energies moved by 0.13 eV, and 39 levels by 0.12 (root mean squares; both about 9% of that gap). Those of charged added O, of two holes and of two trapped electrons moved by up to 0.5. At the same structures, 16 r²SCAN levels differed in VASP by 0.04 eV, and 47 formation energies by 0.08 (root mean squares; 3 and 6% of that gap). From each method's conduction edge, 27 two-electron levels of added O, and of N, F or Cl in an O's place, lay on average 0.60 eV higher in r²SCAN than in the RPA with G₀W₀'s edge, and 0.42 higher in HSE06 (20 and 14% of G₀W₀'s gap). DD-PBE0's and HISS's differed from the RPA's by 2 and 4% of it (root mean squares).", "lab_check": "No energy or level of this defect in an amorphous film was compared with a measurement, so those and their trends with composition are unchecked. We found no sound measured energy of a peroxide of In, Ga or Zn. In crystals, the enthalpies of making Li₂O₂, SrO₂ and BaO₂ from their metals' oxides and O₂ were compared with measured ones, at 298 K and with r²SCAN's harmonic modes. HSE06's were too high by 0.29 eV for each added O (a root mean square; 49% of their size), which misses our bar of 0.2 eV, DD-PBE0's by 49%, HISS's by 41% and r²SCAN's by 27%. HSE06's changes between metals were off by 17% of the measured changes, within our bar of 50%. HSE06's gap of amorphous InGaZnO₄ is 21% under measured ones, and DD-PBE0's and HISS's are 8 to 9% over.", "cell": {"atoms": "In24 Ga12 Zn36 O90", "side_Å": 12.69, "film's_density_g/cm³": 6.06}, "site": "cell 3, site 121, an O that was chosen at random, apart from its cell's others", "cell's_gap_eV": {"r²SCAN": 1.1, "HSE06": 2.27, "DD-PBE0": 3.06, "HISS": 3.16, "HSE06, relaxed": 2.33}, "calculated_static_permittivity_in_the_correction": 14.4, "charges": [{"charge": "0", "starting_structures": "51", "it_is": "a peroxide ion", "bonds": ["O–O at 1.485 Å"], "its_anions": [{"atom": "O", "its_metals_(and_how_many_O_each_has)": "In at 2.09 Å (4 O), In at 2.19 Å (5 O)", "Bader_charge_e": -0.74}, {"atom": "O", "its_metals_(and_how_many_O_each_has)": "In at 2.20 Å (6 O), Zn at 2.24 Å (5 O)", "Bader_charge_e": -0.67}], "from_the_chosen_site_Å": 3.37, "film's_change": {"furthest_move": "O by 0.64 Å", "move_over_0.5_Å": "1 O", "bonds_broken": "1 In–O"}, "its_own_atoms'_wavenumbers_cm⁻¹": [850, 564, 386, 268, 249, 154], "formation_energy_eV": {"r²SCAN": 0.84, "HSE06": 0.97, "DD-PBE0": 0.96, "HISS": 0.84, "HSE06, relaxed": 0.98}, "to_add_for_a_free_energy_eV": {"against": "0.2 bar of O₂"}}, {"charge": "−1", "starting_structures": "8, of which 5 spread the hole over many atoms", "its_anions": [{"atom": "O", "its_metals_(and_how_many_O_each_has)": "In at 2.10 Å (6 O), In at 2.13 Å (5 O)", "Bader_charge_e": -0.84, "spin": 0.74}], "atoms_with_at_least_0.1_of_the_hole's_spin": [{"atom": "O", "its_metals_(and_how_many_O_each_has)": "In at 2.10 Å (6 O), In at 2.13 Å (5 O)", "Bader_charge_e": -0.84, "spin": 0.74, "is_the_defect's_own_atom": true}], "from_the_chosen_site_Å": 4.14, "film's_change": {"furthest_move": "O by 0.28 Å"}, "atoms_within_3.5_Å_xyz": "O 0.00 0.00 0.00; In -1.84 -0.82 0.61; In 1.92 0.38 -0.86; O 0.32 0.28 -2.45; O -0.53 -1.01 2.41; Zn -1.15 1.52 -1.92; O 2.60 -0.28 0.98; O -2.62 0.41 -1.03; In 1.26 -0.05 2.60; O -1.27 2.75 -0.42; O 1.28 -2.24 -1.68; O -2.35 0.93 1.87; O -0.90 -3.04 0.59; O 0.73 2.01 2.51; Ga 0.14 -1.52 -2.96; O 2.20 2.45 -0.61", "formation_energy_eV": {"r²SCAN": 0.03, "HSE06": 0.21, "DD-PBE0": -0.16, "HISS": -0.39, "HSE06, relaxed": 0.18}, "of_which_the_images'_correction_in_r²SCAN_eV": 0.11, "the_hole_as_it_relaxed_in_HSE06_directly,_with_that_method's_lengths_and_spins": {"its_anions": [{"atom": "O", "its_metals_(and_how_many_O_each_has)": "In at 2.11 Å (6 O), In at 2.15 Å (5 O)", "spin": 0.81}], "atoms_with_at_least_0.1_of_the_hole's_spin": [{"atom": "O", "its_metals_(and_how_many_O_each_has)": "In at 2.11 Å (6 O), In at 2.15 Å (5 O)", "spin": 0.81, "is_the_defect's_own_atom": true}], "from_the_chosen_site_Å": 4.12, "from_the_other_charges'_forms_Å": {"0": 2.6, "−2": 0.5}, "film's_change": {"furthest_move": "O by 0.24 Å"}, "formation_energy_eV": {"HSE06, relaxed": 0.18}}}, {"charge": "−2", "starting_structures": "39", "it_is": "an oxide ion", "its_anions": [{"atom": "O", "its_metals_(and_how_many_O_each_has)": "In at 2.08 Å (6 O), In at 2.09 Å (5 O), In at 2.19 Å (5 O)", "Bader_charge_e": -1.29}], "from_the_chosen_site_Å": 4.21, "film's_change": {"furthest_move": "Zn by 0.60 Å", "move_over_0.5_Å": "1 Zn and 1 O", "bonds_broken": "1 In–O", "bonds_made": "1 Zn–O"}, "atoms_within_3.5_Å_xyz": "O 0.00 0.00 0.00; In -1.84 -0.91 0.32; In 1.68 0.20 -1.22; In 1.04 -0.24 1.91; O 2.62 -0.45 0.52; O -0.76 -1.20 2.30; O 0.16 0.12 -2.83; Zn -1.27 1.36 -2.25; O -2.46 0.81 1.56; O -2.73 0.26 -1.35; O -1.40 2.62 -0.76; O 0.73 1.93 2.28; O 2.05 2.29 -0.98; Zn 1.10 3.00 0.61; O 1.10 -2.37 -2.01; O -0.99 -3.18 0.29", "its_own_atoms'_wavenumbers_cm⁻¹": [620, 416, 232], "highest_filled_Kohn–Sham_level,_where_it's_over_the_valence_edge_and_lies_at_the_defect,_from_the_conduction_edge_eV": {"HSE06": -1.81, "DD-PBE0": -2.6, "HISS": -2.69, "HSE06, relaxed": -1.86}, "of_which_the_images'_correction_in_r²SCAN_eV": 0.43, "to_add_for_a_free_energy_eV": {"against": "0.2 bar of O₂", "100 °C": 0.38}}], "between_the_charges'_forms_in_r²SCAN_Å": {"0 and −1": 2.6, "0 and −2": 2.4, "−1 and −2": 0.4}, "levels_from_the_conduction_edge_eV": {"(0/−2)": {"r²SCAN": -0.81, "HSE06": -0.92, "DD-PBE0": -1.27, "HISS": -1.3, "HSE06, relaxed": -0.96}, "(0/−1)": {"r²SCAN": -0.81, "HSE06": -0.76, "HISS": -1.24, "HSE06, relaxed": -0.8}}, "those_levels_over_the_valence_edge_eV": {"(0/−2)": {"HSE06": 1.34, "HISS": 1.86, "HSE06, relaxed": 1.36}, "(0/−1)": {"HSE06": 1.5, "DD-PBE0": 1.94, "HISS": 1.93, "HSE06, relaxed": 1.53}}, "correlation_energy_U,_the_second_electron's_level_less_the_first's_eV": {"r²SCAN": -0.01, "HSE06": -0.32, "DD-PBE0": -0.3, "HISS": -0.13, "HSE06, relaxed": -0.32}, "stablest_of_these_charges_at_the_conduction_edge,_before_any_hop": {"r²SCAN": "−2", "HSE06": "−2", "DD-PBE0": "−2", "HISS": "−2", "HSE06, relaxed": "−2"}, "those_methods_agree_on_it": true, "note_on_the_runs": "A run of rough relaxations has up to four, with the time of all and the steps of the longest.", "run_times": ["rough r²SCAN relaxations of a search, in our DFT code, 36 runs (162 to 163 atoms): 70 to 2,085 s each on 4 vCPUs (AMD EPYC, Intel Xeon).", "relaxations with a learned potential, and not DFT, 2 runs (163 atoms): 5 to 6 s each on one shared H100.", "r²SCAN relaxation and single point, in our DFT code, 4 runs (162 to 163 atoms): 152 to 535 s each on 8 vCPUs (AMD EPYC).", "single points in HSE06, DD-PBE0, HISS, with the search for lower states, in our DFT code, 4 runs (162 to 163 atoms): 37 to 114 s each on one H100.", "HSE06 relaxation and single point, in our DFT code, 5 runs (162 to 163 atoms): 22 to 59 s each on one H100.", "r²SCAN force constants by finite differences, in our DFT code, 3 runs (162 to 163 atoms): 154 to 303 s each on 8 vCPUs (AMD EPYC, Intel Xeon).", "the molecule O₂ in each method, in our DFT code (2 atoms): 46 s on one H200.", "single points in r²SCAN, HSE06, DD-PBE0, HISS, with the search for lower states, in our DFT code (162 atoms): 111 s on one H100.", "single points in HSE06, with the search for lower states, in our DFT code (162 atoms): 37 s on one H100."]}